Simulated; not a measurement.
{"formula": "MgHfFe4", "space_group": "F-43m", "property": "magnetic ground state among collinear orders", "method": {"name": "r²SCAN", "program": "dft", "known_error": "On metals of V to Ni other than oxides and halides in our tests, it told rightly whether a magnet has a net moment or is an antiferromagnet in 82 of 96, made strong magnets' net moments 14% too large on average, and gave moments to 13 of 22 that have no magnetic order. Its competing phases and elements may have used any of our builds. Put on one zero, their energies agreed within 0.13 meV per atom in nine of ten, but about one magnetic run in fifty ended in another state."}, "notes": ["The moments are spins alone, and a site's is that within a sphere whose radius is about 0.4 of its atom's shortest bond.", "The values with spin–orbit coupling rest on a further run, with no atom moved and the spins started along c. All the others leave it out.", "Moments that are too large can reverse the polarisation's sign, as they do in iron.", "r²SCAN puts the magnetic metals Cr, Fe and Co too low in energy beside many of their compounds, so one that has been made can seem unstable, most of all where that element is among its competing phases.", "In our tests r²SCAN made most magnetic metals' net moments too large, a few by over half. A weak moment can be several times too large, and even a large one may not be real."], "caution": "Some of these results are doubtful; see the notes after them.", "values": {"magnetic_order": "ferrimagnetic", "kind_of_order_is_decided_in_this_method": true, "net_moment_μB_per_formula_unit": 8.16, "magnetisation_T": 1.11, "site_moments_μB": {"Mg": -0.17, "Hf": -0.63, "Fe": 2.49}, "spin_polarisation_at_fermi_level_percent": -68, "with_spin_orbit": {"sizes_of_spin_moments_μB": {"Mg": 0.16, "Hf": 0.62, "Fe": 2.52}, "net_spin_moment_μB_per_formula_unit": 8.31}, "without_it_on_the_same_k_points": {"sizes_of_spin_moments_μB": {"Mg": 0.16, "Hf": 0.63, "Fe": 2.52}, "net_spin_moment_μB_per_formula_unit": 8.31}, "list_of_orders": [{"order": "parallel spins on Fe with Hf opposed", "energy_meV_per_magnetic_atom": 0}, {"order": "spins opposed in none of the Fe–Fe pairs at 2.45 Å and half at 2.49 Å", "energy_meV_per_magnetic_atom": 59}, {"order": "spins opposed in none of the Fe–Fe pairs at 2.45 Å and 2/3 at 2.49 Å", "energy_meV_per_magnetic_atom": 89}, {"order": "spins opposed in half of the Fe–Fe pairs at 2.45 Å and none at 2.49 Å", "energy_meV_per_magnetic_atom": 116}]}, "structure": {"cell": {"a": 6.99}, "sites": [["Mg", "4a", 0, 0, 0], ["Hf", "4c", 0.25, 0.25, 0.25], ["Fe", "16e", 0.624, 0.624, 0.624]], "relaxed_in": "r²SCAN", "starting_structure": "a calculated one from the Alexandria database"}, "ground_state": {"method": "r²SCAN", "program": "dft", "energy_above_hull_meV_per_atom": 96}, "notes_on_the_results": {"notes": ["By their coarse meshes of k-points, the list's energies can be several meV off.", "The polarisation is averaged over about 0.1 eV, and is negative since it favours the minority spin.", "This is the lowest state found from nine collinear starts. The list's distances and energies, per Fe, are from rougher runs with fewer k-points, on the structure relaxed from parallel spins. With the two compared states relaxed and with the full k-points, the best other state whose large spins aren't parallel lies 55 meV per Fe higher. The list leaves out further states, from +167 up."]}}